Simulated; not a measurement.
{"formula": "Ag3CuS2", "space_group": "I4_1/amd", "property": "formation and cohesive energy", "units": {"formation energy": "eV per atom", "cohesive energy": "eV per atom"}, "notes": ["The measured volume is a single paper's, mostly at room temperature, and other papers' can differ from it by 1 or 2%.", "These energies are for 0 K, without zero-point motion, and without spin–orbit coupling unless their method names it.", "The starting structure is a measured one from the Crystallography Open Database, with 24 atoms in the primitive cell.", "A method without structure_from relaxed the crystal itself. Its time sums all of its runs on this crystal, with any search of magnetic orders. A method with structure_from starts from that ground state, whose runs its time leaves out, and so does one with relaxed_again_from, which then relaxes the crystal by its own method. Runs on elements and free atoms, which many crystals share, are mostly left out too. Machines differ, so like runs' times can differ severalfold. K-points are counted before symmetry."], "calculated": {"the local density approximation": [{"method": "LDA", "program": "our DFT code", "notes": ["Its PAW files were made for PBE, and in tests two programs' LDA formation energies typically differed by 0.01 eV per atom, and by 0.02 in oxides."], "values": {"formation energy": -0.034}, "volume_above_measured_percent": -10.9, "vCPU_hours": 0.53, "longest_run": "Our DFT code, LDA single point with band energies (24 atoms, 5×5×5 k-mesh, bands at 202 k-points): 32 s on 16 vCPUs (AMD EPYC)"}], "GGAs": [{"method": "BLYP", "program": "our DFT code", "caution": "Some of these results are doubtful; see the notes after them.", "values": {"formation energy": -0.107}, "volume_above_measured_percent": 26.5, "vCPU_hours": 0.35, "longest_run": "Our DFT code, BLYP relaxation (24 atoms, 32 k-points, 2 steps): 37 s on 4 vCPUs (Intel Xeon)", "notes_on_the_results": {"notes": ["Its relaxation moved far from the starting structure, so its bonding may differ from the real crystal's."]}}, {"method": "PBE", "program": "VASP 6.6.1", "values": {"formation energy": -0.05}, "volume_above_measured_percent": 4.6}, {"method": "PBE", "program": "our DFT code", "values": {"formation energy": -0.053}, "volume_above_measured_percent": 4.5, "vCPU_hours": 0.26, "longest_run": "Our DFT code, PBE single point (24 atoms, 128 k-points): 44 s on 4 vCPUs (Intel Xeon)"}, {"method": "PBEsol", "program": "our DFT code", "values": {"formation energy": -0.045}, "volume_above_measured_percent": -7.1, "vCPU_hours": 0.59, "longest_run": "Our DFT code, PBEsol single point (24 atoms, 6×6×6 k-mesh): 77 s on 4 vCPUs (Intel Xeon)"}, {"method": "PBEsol", "program": "VASP 6.6.1", "values": {"formation energy": -0.046}, "volume_above_measured_percent": -7.1}, {"method": "revPBE", "program": "our DFT code", "values": {"formation energy": -0.041}, "volume_above_measured_percent": 12.5, "vCPU_hours": 0.29, "longest_run": "Our DFT code, revPBE single point (24 atoms, 128 k-points): 53 s on 4 vCPUs (Intel Xeon)"}, {"method": "RPBE", "program": "our DFT code", "values": {"formation energy": -0.049}, "volume_above_measured_percent": 16.2, "vCPU_hours": 0.29, "longest_run": "Our DFT code, RPBE single point (24 atoms, 128 k-points): 60 s on 4 vCPUs (Intel Xeon)"}], "GGAs with dispersion forces": [{"method": "BEEF-vdW", "program": "VASP 6.6.1", "values": {"formation energy": -0.076}, "volume_above_measured_percent": 9.1}, {"method": "optB86b-vdW", "program": "VASP 6.6.1", "values": {"formation energy": -0.061}, "volume_above_measured_percent": -3.7}, {"method": "optB88-vdW", "program": "VASP 6.6.1", "values": {"formation energy": -0.079}, "volume_above_measured_percent": 1.0}, {"method": "PBE+D3", "program": "our DFT code", "values": {"formation energy": -0.043}, "volume_above_measured_percent": -6.3, "vCPU_hours": 0.5, "longest_run": "Our DFT code, PBE+D3 single point (24 atoms, 6×6×6 k-mesh): 66 s on 4 vCPUs (Intel Xeon)"}, {"method": "rev-vdW-DF2", "program": "VASP 6.6.1", "values": {"formation energy": -0.065}, "volume_above_measured_percent": -2.8}, {"method": "revPBE+D3", "program": "our DFT code", "values": {"formation energy": -0.038}, "volume_above_measured_percent": -8.7, "vCPU_hours": 0.52, "longest_run": "Our DFT code, revPBE+D3 single point (24 atoms, 6×6×6 k-mesh): 77 s on 4 vCPUs (Intel Xeon)"}, {"method": "rVV10", "program": "VASP 6.6.1", "values": {"formation energy": -0.057}, "volume_above_measured_percent": 3.3}, {"method": "vdW-DF-cx", "program": "VASP 6.6.1", "values": {"formation energy": -0.056}, "volume_above_measured_percent": -6.1}, {"method": "vdW-DF2", "program": "VASP 6.6.1", "values": {"formation energy": -0.144}, "volume_above_measured_percent": 25.4}, {"method": "vdW-DF3-opt2", "program": "VASP 6.6.1", "values": {"formation energy": -0.065}, "volume_above_measured_percent": -3.8}], "meta-GGAs": [{"method": "LAK", "program": "VASP 6.6.1", "values": {"formation energy": -0.226}, "volume_above_measured_percent": 11.5}, {"method": "MS2", "program": "VASP 6.6.1", "values": {"formation energy": 0.002}, "volume_above_measured_percent": -4.6}, {"method": "OFR2", "program": "VASP 6.6.1", "notes": ["In our tests this functional took one or more elements, which it isn't run on, to energies that seem too low by over 0.1 eV per atom. A compound could do the same."], "values": {"formation energy": -0.077}, "volume_above_measured_percent": -4.1}, {"method": "revTPSS", "program": "VASP 6.6.1", "notes": ["In our tests this functional took one or more elements, which it isn't run on, to energies that seem too low by over 0.1 eV per atom. A compound could do the same."], "values": {"formation energy": 0.005}, "volume_above_measured_percent": -6.3}, {"method": "r²SCAN", "program": "our DFT code", "values": {"formation energy": -0.129, "cohesive energy": 3.2}, "volume_above_measured_percent": -0.5, "vCPU_hours": 0.36, "longest_run": "Our DFT code, r²SCAN single point (24 atoms, 128 k-points): 37 s on 4 vCPUs (AMD EPYC)"}, {"method": "r²SCAN", "program": "VASP 6.6.1", "values": {"formation energy": -0.131, "cohesive energy": 3.19}, "volume_above_measured_percent": -0.2}, {"method": "r²SCAN", "program": "ABINIT 10.8.3", "values": {"formation energy": -0.124}, "volume_above_measured_percent": -0.1}, {"method": "r²SCAN+D3", "program": "our DFT code", "values": {"formation energy": -0.119}, "volume_above_measured_percent": -4.9, "vCPU_hours": 0.34, "longest_run": "Our DFT code, r²SCAN+D3 single point (24 atoms, 128 k-points): 63 s on 4 vCPUs (Intel Xeon)"}, {"method": "r²SCAN+D4", "program": "our DFT code", "values": {"formation energy": -0.131}, "volume_above_measured_percent": -3.9, "vCPU_hours": 0.33, "longest_run": "Our DFT code, r²SCAN+D4 single point (24 atoms, 128 k-points): 74 s on 4 vCPUs (Intel Xeon)"}, {"method": "r²SCAN+rVV10", "program": "our DFT code", "values": {"formation energy": -0.122, "cohesive energy": 3.42}, "volume_above_measured_percent": -4.4, "vCPU_hours": 0.31, "longest_run": "Our DFT code, r²SCAN+rVV10 single point (24 atoms, 3×3×3 k-mesh, spin-polarised, light settings): 25 s on 4 vCPUs (Intel Xeon)"}, {"method": "r²SCAN-L", "program": "VASP 6.6.1", "notes": ["In our tests this functional took one or more elements, which it isn't run on, to energies that seem too low by over 0.1 eV per atom. A compound could do the same."], "values": {"formation energy": -0.132}, "volume_above_measured_percent": 1.9}, {"method": "SCAN", "program": "VASP 6.6.1", "values": {"formation energy": -0.102}, "volume_above_measured_percent": -1.4}], "hybrid functionals": [{"method": "B3LYP", "program": "our DFT code", "values": {"formation energy": -0.193}, "volume_above_measured_percent": 20.4, "vCPU_hours": 7.5, "longest_run": "Our DFT code, B3LYP single point (24 atoms, 3×3×3 k-mesh, spin-polarised): 5.7 min on 32 vCPUs (Intel Xeon)"}, {"method": "HSE06", "program": "our DFT code", "values": {"formation energy": -0.161}, "volume_above_measured_percent": 4.6, "vCPU_hours": 6.4, "longest_run": "Our DFT code, HSE06 single point (24 atoms, 3×3×3 k-mesh, spin-polarised): 3.2 min on 32 vCPUs (AMD EPYC)"}, {"method": "HSE06+D3", "program": "our DFT code", "values": {"formation energy": -0.128}, "volume_above_measured_percent": -7.6, "vCPU_hours": 5.1, "longest_run": "Our DFT code, HSE06 single point with band energies (24 atoms, 75 k-points, bands at 3 k-points): 2.2 min on 32 vCPUs (Intel Xeon)"}, {"method": "HSEsol", "program": "our DFT code", "values": {"formation energy": -0.146}, "volume_above_measured_percent": -3.8, "vCPU_hours": 13, "longest_run": "Our DFT code, HSEsol relaxation (24 atoms, 3×3×3 k-mesh, 7 steps): 12 min on 32 vCPUs (Intel Xeon)"}, {"method": "PBE0", "program": "our DFT code", "values": {"formation energy": -0.173}, "volume_above_measured_percent": 4.2, "vCPU_hours": 4.4, "longest_run": "Our DFT code, PBE0 single point (24 atoms, 3×3×3 k-mesh, spin-polarised): 2.0 min on 32 vCPUs (AMD EPYC)"}, {"method": "r²SCAN0", "program": "our DFT code", "values": {"formation energy": -0.237}, "volume_above_measured_percent": 1.5, "vCPU_hours": 6.2, "longest_run": "Our DFT code, r²SCAN0 single point (24 atoms, 3×3×3 k-mesh, spin-polarised): 3.6 min on 32 vCPUs (Intel Xeon)"}, {"method": "r²SCANh", "program": "our DFT code", "values": {"formation energy": -0.173}, "volume_above_measured_percent": 0.6, "vCPU_hours": 3.6, "longest_run": "Our DFT code, r²SCANh single point (24 atoms, 75 k-points): 1.9 min on 16 vCPUs (Intel Xeon)"}]}, "without_a_value": [{"methods": ["AM05 in VASP"], "why": "It ran, and gave no value of this that we count. Its report says: Elemental S couldn't be calculated in AM05, so there is no formation energy."}]}